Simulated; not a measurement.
{"formula": "Ba4AuBiI2", "space_group": "P2/m", "property": "relaxed structure and formation energy", "method": {"name": "r²SCAN+rVV10", "program": "dft"}, "notes": ["A learned potential took the relaxation's first steps, and DFT finished it. No distortion of lower symmetry was looked for, except any that an order of spins or orbitals brings, so the crystal may be unstable against one.", "In our tests the cohesive energies of 22 transition metals missed by 0.4 eV per atom on average, and a compound carries its elements' errors in proportion.", "Without spin–orbit coupling, which lowers free atoms of Tl, Pb, Bi and Po, the cohesive energy is too high.", "The states at the Fermi level are averaged over about 0.1 eV.", "A label such as Ba1 counts that element's sites, in the structure's order.", "The formation energy is relative to bcc Ba, fcc Au, rhombohedral Bi and solid I₂.", "Our list of phases has no other structure of this formula, so none was compared."], "values": {"formation_energy_eV_per_atom": -1.347, "energy_above_hull_meV_per_atom": 48, "cohesive_energy_eV_per_atom": 3.62, "band_gap_eV": 0.0, "states_at_fermi_level_per_eV_per_atom": 0.37, "unenhanced_sommerfeld_coefficient_mJ_per_K2_per_mol_of_atoms": 0.88, "density_g_per_cm3": 5.76, "volume_Å3_per_atom": 43.58, "magnetic_order": "antiferromagnetic", "kind_of_order_is_decided_in_this_method": true, "net_moment_μB_per_formula_unit": 0.0, "formation_energy_with_spin_orbit_eV_per_atom": -1.34, "band_gap_with_spin_orbit_eV": 0.0, "states_at_fermi_level_with_spin_orbit_per_eV_per_atom": 0.3, "dimensions_of_bonding": 3, "is_polar": false, "nearest_neighbours_Å": {"Ba–Au": 3.33, "Ba–Bi": 3.43, "Ba–I": 3.62}, "neighbours": {"Ba1": "1 Au at 3.33 Å, 2 Bi at 3.43 Å and 3 I (2 at 3.63 and 1 at 3.71 Å)", "Ba2": "2 Au at 3.33 Å, 1 Bi at 3.44 Å and 3 I (1 at 3.62 and 2 at 3.73 Å)", "Au": "6 Ba at 3.33 Å [octahedron, angles 85 to 95°]", "Bi": "6 Ba (4 at 3.43 and 2 at 3.44 Å) [octahedron, angles 86 to 94°]", "I1": "6 Ba (2 at 3.62 and 4 at 3.63 Å) [IBa₆ octahedron, angles 82 to 98°]", "I2": "6 Ba (2 at 3.71 and 4 at 3.73 Å) [IBa₆ octahedron, angles 82 to 98°]"}, "lowest_mixture_of_other_formulas": [{"formula": "Ba2AuI", "space_group": "R-3m", "share_of_atoms": 0.5, "formation_energy_eV_per_atom": -1.208, "structure_is_from": "OQMD"}, {"formula": "Ba2BiI", "space_group": "R-3m", "share_of_atoms": 0.5, "formation_energy_eV_per_atom": -1.581, "structure_is_from": "OQMD"}], "energy_above_that_mixture_meV_per_atom": 48}, "structure": {"cell": {"a": 8.467, "b": 4.904, "c": 8.861, "beta": 108.61}, "sites": [["Ba", "2m", 0.2498, 0, 0.7756], ["Ba", "2n", 0.2279, 0.5, 0.2168], ["Au", "1a", 0, 0, 0], ["Bi", "1e", 0.5, 0.5, 0], ["I", "1f", 0, 0.5, 0.5], ["I", "1g", 0.5, 0, 0.5]], "relaxed_in": "r²SCAN+rVV10", "before_relaxation": {"source": "a calculated one from the Alexandria database", "space_group": "P2/m", "cell": {"a": 8.606, "b": 4.956, "c": 9.045, "beta": 108.11}, "sites": [["Ba", "2m", 0.2521, 0, 0.7784], ["Ba", "2n", 0.2274, 0.5, 0.2156], ["Au", "1a", 0, 0, 0], ["Bi", "1e", 0.5, 0.5, 0], ["I", "1f", 0, 0.5, 0.5], ["I", "1g", 0.5, 0, 0.5]]}}, "notes_on_the_results": {"notes": ["The values with spin–orbit coupling rest on a further run, with no atom moved and the spins started along c. All the others leave it out. The coupling's change in the states at the Fermi level is only rough, above all near a band's edge, since its tetrahedra aren't corrected for the bands' curvature. The states vary steeply with energy near the Fermi level, so their average can be far from the density at that level itself.", "The hull is built from a list of measured and predicted phases of these elements, in the same method. Most of those were relaxed by a learned potential and then loosely by DFT, which in a few left the potential's cell as it was. Unlike the crystal, the competing phases and elements weren't searched for opposed orders of spins that no one atom holds, which could lower some of them.", "Through its 3 I, each Ba shares edges with 3 Ba, and corners with 9 Ba (Ba–I–Ba 82 to 180°). That count leaves out Au and Bi.", "Each spin is spread over several atoms or lies between them. The spin density's absolute value adds up to 1.76 μB per formula unit, and the moments within atomic spheres, without their signs, to 0.48. The state that counts as parallel spins has a net moment of 1.74 μB per formula unit. DFT often gives a metal weak moments that the real one lacks, so this one's may not be real.", "Another opposed order of its spins, which wasn't relaxed, may lie as low, and would have somewhat different moments and bands."], "on_the_method": {"known_error": "On compounds with a large volume per atom in our tests, it missed measured formation enthalpies by 0.06 eV per atom and volumes by 1.7% on average. Its competing phases and elements may have used any of our builds. Put on one zero, their energies agreed within 0.13 meV per atom in nine of ten, but about one magnetic run in fifty ended in another state."}}, "run_times": {"relaxation_and_ground_state": ["The learned potential PET-MAD, first guess at the structure, which DFT may not use (8 atoms): 14 s on 4 vCPUs (Intel Xeon).", "r²SCAN+rVV10 single point, 2 runs (8 atoms): 22 s (96 k-points, light settings) and 28 s (32 k-points, spin-polarised) on 4 vCPUs (Intel Xeon).", "r²SCAN+rVV10 single point, 7 runs (spin-polarised, light settings): from 11 s to 28 s (both of those: 16 atoms, 48 k-points) on 16 vCPUs, summing to 2.0 min.", "r²SCAN+rVV10 relaxation, 4 runs (8 atoms): from 18 s (120 k-points, 7 steps) to 74 s (120 k-points, spin-polarised, 6 steps) on 16 vCPUs, summing to 3.1 min.", "r²SCAN+rVV10 single point, 39 runs (spin-polarised): from 16 s (8 atoms, 48 k-points, light settings) to 5.5 min (16 atoms, 140 k-points) on 4 vCPUs (Intel Xeon), summing to 46 min.", "r²SCAN+rVV10 single point, 2 runs (16 atoms, 320 k-points, spin-polarised): 2.6 to 5.1 min each on 16 vCPUs (Intel Xeon).", "r²SCAN+rVV10 relaxation (16 atoms, 140 k-points, spin-polarised, 3 steps): 75 s on 16 vCPUs (Intel Xeon).", "r²SCAN+rVV10 single point with band energies (16 atoms, 140 k-points, bands at 110 k-points, spin-polarised): 80 s on 16 vCPUs (AMD EPYC).", "r²SCAN+rVV10 single point with density of states (16 atoms, 30 k-points, 240-point k-mesh for the density of states, spin-polarised): 2.0 min on 16 vCPUs (Intel Xeon).", "r²SCAN+rVV10+SOC single point with density of states (16 atoms, 30 k-points, 240-point k-mesh for the density of states): 37 min on 16 vCPUs (Intel Xeon).", "Together these used 18 vCPU-hours."]}}